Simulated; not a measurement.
{"formula": "Ca2AuSn2", "space_group": "C2/m", "property": "relaxed structure and formation energy", "method": {"name": "r²SCAN", "program": "our DFT code", "known_error": "On alloys and other crystals with few anions or none in our tests, it missed measured formation enthalpies by 0.05 eV per atom and volumes by 1.5% on average. Its competing phases and elements may have used one too. Put on one zero, their energies agreed within 0.13 meV per atom in nine of ten, but about one magnetic run in fifty ended in another state."}, "notes": ["A learned potential took the relaxation's first steps, and DFT finished it. No distortion of lower symmetry was looked for, except any that an order of spins or orbitals brings, so the crystal may be unstable against one.", "The values with spin–orbit coupling rest on a further run, with no atom moved. All the others leave it out. In our tests on six compounds, our DFT code and VASP differed by 0.01 eV per atom on average in the coupling's effect on the formation energy.", "The hull is built from a list of measured and predicted phases of these elements, in the same method. Most of those were relaxed by a learned potential and then loosely by DFT, which in a few left the potential's cell as it was.", "In our tests the cohesive energies of 22 transition metals missed by 0.4 eV per atom on average, and a compound carries its elements' errors in proportion.", "The states at the Fermi level are averaged over about 0.1 eV.", "A label such as Ca1 counts that element's sites, in the structure's order.", "The formation energy is relative to fcc Ca, fcc Au and grey Sn.", "Our list of phases has no other structure of this formula, so none was compared.", "r²SCAN puts grey tin, the reference for Sn, about 0.1 eV per atom too far below white tin, the metal (against the real difference in Mehl et al., arXiv:2010.07168). So a metal's formation energy can be about 0.1 eV too high for each Sn atom, as our fit to measured intermetallics also finds, with a wide scatter. That changes its energy above the hull only where elemental Sn is a competing phase."], "structure": {"cell": {"a": 11.22, "b": 4.693, "c": 11.288, "beta": 116.93}, "sites": [["Ca", "4i", 0.0123, 0, 0.3306], ["Ca", "4i", 0.1842, 0, 0.1124], ["Au", "4i", 0.2764, 0, 0.6644], ["Sn", "4i", 0.3541, 0, 0.4437], ["Sn", "4i", 0.4739, 0, 0.1143]], "relaxed_in": "r²SCAN", "before_relaxation": {"source": "a calculated one from the Alexandria database", "space_group": "C2/m", "cell": {"a": 11.277, "b": 4.717, "c": 11.326, "beta": 116.59}, "sites": [["Ca", "4i", 0.0104, 0, 0.3295], ["Ca", "4i", 0.1831, 0, 0.1116], ["Au", "4i", 0.2785, 0, 0.6666], ["Sn", "4i", 0.3541, 0, 0.4436], ["Sn", "4i", 0.4711, 0, 0.1138]]}}, "values": {"formation_energy_eV_per_atom": -0.775, "energy_above_hull_meV_per_atom": 6, "cohesive_energy_eV_per_atom": 3.6, "band_gap_eV": 0.0, "states_at_fermi_level_per_eV_per_atom": 0.29, "unenhanced_sommerfeld_coefficient_mJ_per_K2_per_mol_of_atoms": 0.67, "density_g_per_cm3": 6.45, "volume_Å3_per_atom": 26.5, "magnetic_order": "none", "formation_energy_with_spin_orbit_eV_per_atom": -0.785, "band_gap_with_spin_orbit_eV": 0.0, "states_at_fermi_level_with_spin_orbit_per_eV_per_atom": 0.29, "dimensions_of_bonding": 3, "is_polar": false, "nearest_neighbours_Å": {"Au–Sn": 2.74, "Ca–Sn": 3.24, "Ca–Au": 3.27}, "neighbours": {"Ca1": "4 Au (1 at 3.27, 2 at 3.32 and 1 at 3.59 Å), 7 Sn at 3.27 to 3.51 Å and 1 Ca at 3.75 Å", "Ca2": "6 Sn (1 at 3.24, 2 at 3.33 and 3 at 3.34 Å), 2 Au at 3.32 Å and 2 Ca at 3.74 and 3.75 Å", "Au": "4 Sn (2 at 2.74, 1 at 2.78 and 1 at 2.99 Å) and 6 Ca (1 at 3.27, 4 at 3.32 and 1 at 3.59 Å)", "Sn1": "3 Au (2 at 2.74 and 1 at 2.99 Å), 1 Sn at 2.93 Å and 6 Ca at 3.28 to 3.51 Å", "Sn2": "1 Au at 2.78 Å, 1 Sn at 2.89 Å and 7 Ca at 3.24 to 3.34 Å"}, "lowest_mixture_of_other_formulas": [{"formula": "Ca3AuSn3", "space_group": "C2/m", "share_of_atoms": 0.7, "formation_energy_eV_per_atom": -0.772, "structure_is_from": "Alexandria"}, {"formula": "CaAuSn", "space_group": "Pnma", "share_of_atoms": 0.3, "formation_energy_eV_per_atom": -0.802, "structure_is_from": "the Materials Project"}], "energy_above_that_mixture_meV_per_atom": 6}, "notes_on_the_results": {"notes": ["The relaxed crystal is itself among the listed phases, one from Alexandria.", "No moments survive from a start with parallel spins.", "Its electrons could fill whole bands, but these overlap the next by at least 1.85 eV."]}, "run_times": {"relaxation_and_ground_state": ["The learned potential PET-MAD, first guess at the structure, which DFT may not use (10 atoms): 19 s on 4 vCPUs (AMD EPYC).", "Our DFT code, r²SCAN single point, 2 runs (10 atoms): 8 s (128 k-points, light settings) and 18 s (40 k-points, spin-polarised) on 4 vCPUs (AMD EPYC).", "Our DFT code, r²SCAN single point, 2 runs (10 atoms): 12 s (128 k-points, spin-polarised, light settings) and 14 s (450 k-points) on 16 vCPUs (AMD EPYC).", "Our DFT code, r²SCAN relaxation (10 atoms, 192 k-points, 5 steps): 16 s on 16 vCPUs (AMD EPYC).", "Our DFT code, r²SCAN single point with band energies (10 atoms, 196 k-points, bands at 278 k-points): 18 s on 16 vCPUs (AMD EPYC).", "Our DFT code, r²SCAN single point with density of states (10 atoms, 100 k-points, 800-point k-mesh for the density of states): 14 s on 16 vCPUs (AMD EPYC).", "Our DFT code, r²SCAN+SOC single point with density of states (10 atoms, 100 k-points, 800-point k-mesh for the density of states): 55 s on 16 vCPUs (AMD EPYC).", "Together these used 37 vCPU-minutes."]}}